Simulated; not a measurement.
{"formula": "Ca3Rh2Sn7", "space_group": "Cmmm", "property": "Bader charges", "method": {"name": "r²SCAN, with Bader's analysis of the density", "program": "our DFT code", "known_error": "In our tests on over 100 crystals, our DFT code's and VASP's mean charges of an element differed by 0.01 e in the median, and by about 0.3 e at most, in perchlorates, where our DFT code's match a calculation with all the electrons."}, "notes": ["Sites are numbered by element in the order of the structure's list, and are given only where an element's atoms differ by 0.05 e or more.", "A Bader charge is not an oxidation state: in a salt it's usually smaller, and in an alloy it also counts how the atoms share the space.", "Our own script averages the atoms' charges, and gives any maximum of the density on a bond between two like atoms of a non-metal or metalloid to those atoms.", "Electrons between the atoms, as in an electride, count as an atom's unless the density has a maximum there.", "The values leave out spin–orbit coupling."], "values": {"mean_charges_e": {"Ca": 1.4, "Rh": -1.13, "Sn": -0.28}, "charges_of_unlike_sites_e": {"Ca1": 1.32, "Ca2": 1.43, "Sn1": -0.46, "Sn2": -0.61, "Sn3": -0.05, "Sn4": -0.07}, "mean_basin_volumes_Å3": {"Ca": 15.2, "Rh": 24.7, "Sn": 29.5}}, "structure": {"cell": {"a": 4.618, "b": 27.954, "c": 4.67}, "sites": [["Ca", "2a", 0, 0, 0], ["Ca", "4j", 0, 0.3191, 0.5], ["Rh", "4i", 0, 0.128, 0], ["Sn", "2c", 0.5, 0, 0.5], ["Sn", "4i", 0, 0.2195, 0], ["Sn", "4i", 0, 0.4148, 0], ["Sn", "4j", 0, 0.0854, 0.5]], "relaxed_in": "r²SCAN", "starting_structure": "a calculated one from the Alexandria database"}, "ground_state": {"method": "r²SCAN", "program": "our DFT code", "energy_above_hull_meV_per_atom": 64, "magnetic_order": "none"}, "notes_on_the_results": {"notes": ["The remaining notes are on the crystal's structure and ground state.", "The crystal's relaxation began in space group P2/m with 12 atoms in the primitive cell, and ended within 0.03 Å of the higher symmetry of space group Cmmm."]}, "run_times": {"this_property": ["Our DFT code, r²SCAN single point with Bader charges (12 atoms, 324 k-points): 17 s on 16 vCPUs (AMD EPYC)."]}}